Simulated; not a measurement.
{"formula": "MgSe", "space_group": "Fm-3m", "property": "point defect", "of": {"defect": "Cu on Mg's site"}, "method": {"name": "r²SCAN supercell at one k-point, searched from several starting structures in PBEsol, corrected for its size, and set against HSE06's band edges", "program": "VASP 6.6.1, with our DFT code for the band edges and the permittivity, and pydefect 0.10.1 for the correction", "known_error": "Twenty-four acceptors' levels were 0.26 eV from measured ones on average, and mostly too deep, and localised holes were up to 0.8 eV too deep; formation energies were 0.5 eV off for Schottky and Frenkel pairs, nearly all in halides, and a like calculation of neutral oxygen vacancies was 0.8 eV off."}, "notes": ["Aligned by the mean electrostatic potential, HSE06's valence-band top lies 0.32 eV below r²SCAN's, and its conduction-band bottom 0.11 eV below r²SCAN's, whose gap is 2.44 eV with the supercell's settings. Unless it is said below, a deep level stays put while those edges move, so its depth changes by that edge's shift.", "Where Cu has a partly filled d or f shell, its levels are less sure, since r²SCAN misplaces such a shell.", "The remaining notes are on the crystal's structure and ground state.", "A real form can lie above another if it is made at high pressure or temperature. DFT can also misrank two forms, as r²SCAN puts rutile above anatase, and hcp Co above bcc.", "The gap in r²SCAN is typically 20 to 30% too narrow, by our tests."], "caution": "Some of these results are doubtful; see the notes after them.", "structure": {"cell": {"a": 5.473}, "sites": [["Mg", "4a", 0, 0, 0], ["Se", "4b", 0.5, 0.5, 0.5]], "relaxed_in": "r²SCAN", "starting_structure": "a measured one from the Crystallography Open Database"}, "values": {"host_band_gap_eV": 2.66, "stable_charges": [0, -1], "further_charges_may_be_stable": true, "transition_levels": [{"charges": "0/-1", "above_valence_band_eV": 1.6, "below_conduction_band_eV": 1.05, "kind": "hole localised at the defect"}], "formation_energy_with_fermi_level_at_valence_band_top_eV": {"0": 0.52, "-1": 2.13}, "formation_energy_with_fermi_level_in_mid_gap_eV": 0.52, "growth_for_these_energies": {"favours_the_defect": "most", "chemical_potentials_from_elements_at_0_K_eV": {"Cu": -0.14, "Mg": -2.66}, "in_equilibrium_with": ["solid CuSe from our own calculations"]}, "unpaired_electrons": {"0": 1, "-1": 0}, "capture_of_a_carrier": {"charge_before": 0, "captures": "electron", "zero_phonon_line_eV": 1.05, "relaxation_energy_eV": 0.43, "mean_phonon_energy_meV": 26, "huang_rhys_factor": 16.3, "classical_barrier_to_nonradiative_capture_eV": 0.23, "emission_peak_if_radiative_eV": 0.63, "emission_width_at_300_K_eV": 0.36}}, "ground_state": {"method": "r²SCAN", "program": "our DFT code", "energy_above_hull_meV_per_atom": 11, "magnetic_order": "none"}, "notes_on_the_results": {"notes": ["Charges from +1 to −3 were calculated, in a supercell of 54 atoms whose images lie 11.6 Å apart. There, at one mean-value k-point, away from Γ, VASP relaxed 13 defect structures with PBEsol, and then, with r²SCAN, the best at each charge that the defect held. A relaxation stops, often at its first step in the second functional, once it is predicted to gain under 4 meV more in the first or 8 meV in the second, and that gain is counted. One that runs out of steps may have up to 50 meV left. The size correction (after Kumagai and Oba) uses a static permittivity of 17.2.", "At the level (0/−1) the hole is localised on a single Cu (one with 6 Se neighbours). Its energy is taken from the orbital that it empties, in the distorted cell with that orbital filled, since r²SCAN would spread it out, and moves with the valence-band top from r²SCAN to HSE06. It isn't known whether the defect can turn positive, since no starting structure put a second hole into the first one's distortion.", "At a charge of −1, it has 6 Se at 2.72 to 2.80 Å, where Mg had 6 Se at 2.74 Å. At a charge of 0 the defect has the localised hole. 73% of its orbital is on one Cu. The Cu's 6 bonds to Se, of 2.72 to 2.80 Å, change by between −0.17 and +0.09 Å.", "At a charge of 0 the defect can capture an electron from the conduction-band bottom, which frees 1.05 eV. The atoms then move, by 3.0 amu^½ Å in mass-weighted distance, and give 0.43 eV to phonons, so the emission peaks at 0.63 eV. Of that relaxation, 0.21 eV is the correction for the cell's size, mostly for the ions' polarisation beyond it. The motion and its forces are only those within the cell. By the forces that set off that motion, the phonons' mean energy is 26 meV, and so the Huang–Rhys factor is 16. That makes the band 0.25 eV wide at half its height in the cold, and 0.36 eV at 300 K. The two states' parabolas cross 0.23 eV up, which is the classical barrier to capture without light. Any error in HSE06's gap passes into these energies. Stiff modes rule the phonons' mean energy, so the Huang–Rhys factor is a lower bound. In our tests in GaN, this method's emission peaks were 0.15 to 0.9 eV too low.", "These further numbers aren't settled. A state at a charge of +1 isn't counted, since this method can't put a further, loosely held hole on the same footing as the trapped first one. If it is counted, then by r²SCAN's own states, at +1, 0 and −1, without the trapped one, (+1/0) lies 0.43 eV above the valence-band top.", "With the Fermi level less than 0.53 eV below the conduction-band bottom its energy is below zero, so it would form until it had pushed the Fermi level back.", "Only the nearest neighbours are listed, so longer bonds may be left out. HSE06 often makes so wide a gap too narrow, by a few tenths of an eV or, in the widest, by over 2 eV, so levels may lie further from one edge or both than is given, and one just inside the true gap may be missed. The edges' error also passes into the formation energies of charged states, and of those with a shallow or localised carrier.", "The remaining notes are on the crystal's structure and ground state.", "The crystal lies 11 meV per atom above another structure of this formula, one from the Materials Project in space group P6_3mc."]}, "run_times": {"this_property": ["Our DFT code, r²SCAN single point (2 atoms, 6×6×6 k-mesh): 4 s on 4 vCPUs (AMD EPYC).", "Our DFT code, HSE06 single point with band energies (2 atoms, 6×6×6 k-mesh, bands at 1 k-point): 6 s on 16 vCPUs (AMD EPYC).", "Our DFT code, r²SCAN single point with band energies (2 atoms, 432 k-points, bands at 4 k-points): 6 s on 4 vCPUs (AMD EPYC).", "Our DFT code, r²SCAN DFPT Γ-point phonons, permittivity and Born charges with their ground state (2 atoms, 6×6×6 k-mesh, further k-points of its own for the field's response): 9 s on 4 vCPUs (Intel Xeon).", "pydefect, finite-size charge corrections, 18 runs: 2 to 4 s each on 4 vCPUs, summing to 53 s.", "Its runs, timed or not, include those on the perfect crystal, and any on an element, but not those behind its hull of competing phases."]}}